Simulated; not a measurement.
{"title": "Li dissolved in Nb₂N", "series": ["Guests in Nb₂N, between the sites", "Guests in Nb₂N, on the Nb site", "Li in conducting nitrides, between the sites", "Li in conducting nitrides, on a metal's site"], "method": "Plane-wave PAW DFT in our DFT code, in a neutral periodic cell of the ideal crystal, of fixed size, at 0 K, with no zero-point energy or spin–orbit coupling. The learned potential PET-OMat-S 1.0 proposed starting structures, and gives none of the values. r²SCAN relaxed them with quicker settings: a 2×2×2 k-mesh, a smearing of 0.2 eV, coarser grids, larger cores for a host's late metals, and plane waves that fade out around 390 eV. r²SCAN's energies are single points at those structures, on a 6×6×6 mesh (interpolated from a coarser one) with that cutoff at 510 eV and a search for lower electronic and magnetic states, and are extrapolated from a smearing of 0.1 eV to none. PBEsol, RPBE and optB86b-vdW gave single points on the coarse mesh, with spin only where r²SCAN has moments and with those structures stretched to each one's own lattice, and take r²SCAN's correction for the mesh.", "definitions": "A solution energy is that of putting one guest atom in the crystal, and is positive where that costs energy. The guest comes from body-centred cubic Li. A removed host atom goes to a reservoir at either of two limits. Each is where the host meets that pure element (body-centred cubic Nb; N₂ gas) or, if that comes first, where the other element's vacancies cost nothing. Each method has its own limits, which are named as in r²SCAN. These are outer bounds, which ignore antisites, the host's other compounds and any that the guest would form. A relaxation volume is by how much the defect would swell the crystal at a fixed shape (which the bulk modulus also assumes), from the cell's pressure. The strain energy is roughly what that swelling would take off the solution energy, and hasn't been taken off. A route's highest saddle includes the making of any vacancy, and so is its activation energy in equilibrium, along its easiest direction. Routes and sites that aren't listed aren't compared, and may be lower.", "known_errors": "These solution energies haven't been checked against measurements. Interstitials' barriers in compounds haven't been checked against measurements. In compounds, activation energies were on average 51% off the measured ones, and 9 of 10 were too high. That misses our mark for the values. In tests, a final mesh 1.6 times as dense moved 9 solution energies by 0.03 eV on average (0.9% of their size, and 0.06 eV at most). Cells of twice the size moved 15 solution energies by 0.05 eV on average (1.4% of their size, and 0.19 eV at most). VASP in our DFT code's place moved 9 solution energies by 0.01 eV on average (0.3% of their size, and 0.03 eV at most).", "host": {"name": "Nb₂N", "structure": "ε-Fe₂N type, a hexagonal metal with half its octahedral holes filled", "space_group": "P-31m (162)", "r²SCAN lattice constants, Å": [5.304, 5.304, 4.977], "r²SCAN bulk modulus, GPa": 270, "supercell": "108 sites, at least 11.72 Å from their images", "formation energy, eV per atom": {"r²SCAN": -1.05, "PBEsol": -1.07, "RPBE": -0.81, "optB86b-vdW": -1.05}, "r²SCAN mean Bader charges, e": {"Nb": 0.89, "N": -1.78}, "r²SCAN chemical potentials, in eV from the pure elements'": {"Nb-rich": {"Nb": 0.0, "N": -3.15}, "N-rich": {"Nb": -1.58, "N": 0.0}}}, "sites": {"on the Nb site": {"solution energy, eV": {"against pure Nb": {"r²SCAN": 1.18, "PBEsol": 1.32, "RPBE": 1.07, "optB86b-vdW": 1.26}, "Nb-rich": {"r²SCAN": 1.18, "PBEsol": 1.32, "RPBE": 1.07, "optB86b-vdW": 1.26}, "N-rich": {"r²SCAN": -0.39, "PBEsol": -0.28, "RPBE": -0.15, "optB86b-vdW": -0.32}}, "agreement": "r²SCAN, PBEsol, RPBE and optB86b-vdW put its value against pure Nb from 1.07 to 1.32 eV, a spread of 21% of r²SCAN's value.", "in r²SCAN": {"guest's nearest atoms' distances, Å": {"N": [2.15, 2.16, 2.21]}, "guest's Bader charge, e": 0.86, "guest's Bader volume, Å³": 3.1, "guest's moment, μB": 0.0, "relaxation volume, Å³": -2.6, "those distances in the perfect crystal, Å": {"N": [2.16, 2.17, 2.17]}, "guest's distance from the site, Å": 0.04, "largest move of a host atom, Å": 0.08, "strain energy of the fixed cell, eV": 0.0, "atoms around the guest (x y z from it, Å)": "N 1.78 0.02 -1.21; N -0.91 -1.53 -1.21; N -0.90 1.55 1.29; Nb 0.88 -1.52 -2.40; Nb 0.88 1.51 2.46; Nb -1.75 -0.01 2.46; Nb 2.63 -1.48 0.04; Nb -0.04 -3.02 0.03; Nb 0.92 1.50 -2.47; Nb -1.76 -0.04 -2.47; Nb -0.01 3.05 0.06; Nb -2.64 1.53 0.06; Nb 2.65 1.53 0.04; Nb -2.65 -1.53 0.04; Nb 0.90 -1.56 2.59"}}, "added, as an interstitial": {"solution energy, eV": {"r²SCAN": 3.71, "PBEsol": 3.65, "RPBE": 3.66, "optB86b-vdW": 3.57}, "agreement": "r²SCAN, PBEsol, RPBE and optB86b-vdW put it from 3.57 to 3.71 eV, a spread of 4% of r²SCAN's value.", "in r²SCAN": {"form": "The guest lies off the sites, 2.06 Å from the nearest.", "guest's nearest atoms' distances, Å": {"N": [2.24, 2.68], "Nb": [2.25, 2.25, 2.25, 2.38, 2.38, 2.38]}, "guest's Bader charge, e": 0.74, "guest's Bader volume, Å³": 2.3, "guest's moment, μB": 0.0, "relaxation volume, Å³": 6.2, "atoms around the guest (x y z from it, Å)": "N 0.00 0.00 2.24; Nb 0.96 -1.67 1.15; Nb -1.93 0.00 1.15; Nb 0.96 1.67 1.15; Nb 1.85 0.00 -1.50; Nb -0.92 -1.60 -1.50; Nb -0.93 1.60 -1.50; N 0.00 0.00 -2.68; N 0.01 -3.08 -0.19; N 2.67 -1.55 -0.19; N -2.67 -1.54 -0.19; N 2.67 1.55 -0.19; N -2.67 1.54 -0.19; N 0.01 3.08 -0.19", "strain energy of the fixed cell, eV": 0.02}}}, "compared": {"Nb-rich": {"lowest of these sites": {"r²SCAN": "Nb site", "PBEsol": "Nb site", "RPBE": "Nb site", "optB86b-vdW": "Nb site"}, "each route's highest saddle over the guest on its lowest site, eV": {"as an interstitial": {"r²SCAN": 3.88, "PBEsol": 3.69, "RPBE": 3.9, "optB86b-vdW": 3.67}, "by Nb vacancies": {"r²SCAN": 5.78, "PBEsol": 6.0, "RPBE": 5.37, "optB86b-vdW": 5.82}}, "lowest of these routes": {"r²SCAN": "as an interstitial", "PBEsol": "as an interstitial", "RPBE": "as an interstitial", "optB86b-vdW": "as an interstitial"}}, "N-rich": {"lowest of these sites": {"r²SCAN": "Nb site", "PBEsol": "Nb site", "RPBE": "Nb site", "optB86b-vdW": "Nb site"}, "each route's highest saddle over the guest on its lowest site, eV": {"as an interstitial": {"r²SCAN": 5.46, "PBEsol": 5.3, "RPBE": 5.12, "optB86b-vdW": 5.24}, "by Nb vacancies": {"r²SCAN": 4.2, "PBEsol": 4.39, "RPBE": 4.15, "optB86b-vdW": 4.24}}, "lowest of these routes": {"r²SCAN": "by Nb vacancies", "PBEsol": "by Nb vacancies", "RPBE": "by Nb vacancies", "optB86b-vdW": "by Nb vacancies"}}}, "run_times": ["r²SCAN relaxation of the perfect supercell, in our DFT code (108 atoms): 61 s on 16 vCPUs (AMD EPYC).", "r²SCAN single points at the full cutoff, on the fine mesh with a search for lower electronic states, and on the coarse mesh, in our DFT code, 6 runs (108 to 109 atoms): 650 to 3,887 s each on 16 vCPUs (AMD EPYC, Intel Xeon).", "single points in PBEsol, RPBE, optB86b-vdW, in our DFT code, 3 runs (108 to 109 atoms): 146 to 2,789 s each on 8 vCPUs (AMD EPYC, Intel Xeon).", "relaxations of a reference crystal or molecule in each functional, in our DFT code, 8 runs (1 to 9 atoms): 4 to 87 s each on 8 vCPUs (AMD EPYC).", "a search for single sites' forms with the learned potential PET-OMat-S 1.0, which only proposes structures (108 atoms): 75 s on 4 vCPUs (AMD EPYC).", "r²SCAN relaxations of one site, in our DFT code (108 atoms): 74 s on 8 vCPUs (AMD EPYC).", "a search for forms and paths with the learned potential PET-OMat-S 1.0, which only proposes structures (109 atoms): 922 s on 8 vCPUs (AMD EPYC).", "a stretch of the search for the lowest path, which is many r²SCAN relaxations and elastic bands, in our DFT code, 2 runs (109 atoms): 2,600 to 2,858 s each on 16 vCPUs (Intel Xeon)."]}